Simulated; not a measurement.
{"formula": "Sc4Ni2PtCu", "space_group": "R-3m", "property": "plasma frequency and Fermi velocity", "method": {"name": "r²SCAN", "program": "The DFT code and BoltzTraP2 26.3.1", "known_error": "In our tests on 28 metals, its plasma frequencies missed the measured ones by 13% in the median and were mostly too high, most of all in the magnets Fe and FeSn, at 1.7 and 2.6 times the measured."}, "notes": ["BoltzTraP2 interpolated the bands from 169 irreducible k-points. The sums over the Fermi surface are at 300 K, without spin–orbit coupling. The plasma frequency is Drude's, unscreened. All electrons are taken to have one mean free path λ, which isn't calculated. Correlations that make electrons heavier are left out."], "values": {"plasma_frequency_eV": 4.38, "rms_fermi_velocity_1e5_m_per_s": 4.73, "resistivity_times_mean_free_path_1e-16_ohm_m2": 12.9, "lowest_plasma_frequency_eV": 4.32, "highest_plasma_frequency_eV": 4.49, "resistivity_times_mean_free_path_along_best_axis_1e-16_ohm_m2": 12.5, "resistivity_times_mean_free_path_along_worst_axis_1e-16_ohm_m2": 13.2}, "structure": {"cell": {"a": 4.528, "c": 22.25}, "sites": [["Sc", "6c", 0, 0, 0.126], ["Sc", "6c", 0, 0, 0.3762], ["Ni", "6c", 0, 0, 0.2511], ["Pt", "3a", 0, 0, 0], ["Cu", "3b", 0, 0, 0.5]], "relaxed_in": "r²SCAN", "starting_structure": "a calculated one from the Alexandria database"}, "ground_state": {"method": "r²SCAN", "program": "dft", "energy_above_hull_meV_per_atom": 9, "magnetic_order": "none"}, "notes_on_the_results": {"notes": ["The plasma frequency is 4.32 eV in the ab plane and 4.49 along c, with a root mean square of 4.38. On their own k-mesh, these sums have 0.54 states per eV and atom at the Fermi level.", "The resistivity times λ is 13.2 × 10⁻¹⁶ Ω m² in the ab plane and 12.5 along c, with a harmonic mean of 12.9."]}, "run_times": {"this_property": ["r²SCAN single point with band energies, 2 runs (8 atoms, 392 k-points): 11 s (bands at 58 k-points) and 18 s (bands at 169 k-points) on 4 vCPUs (AMD EPYC).", "r²SCAN single point with band energies (8 atoms, 392 k-points, bands at 320 k-points): 12 s on 16 vCPUs (AMD EPYC).", "BoltzTraP2, band interpolation and Boltzmann transport, 2 runs (8 atoms, 5 bands): 6 s (58 irreducible k-points) and 6 s (169 irreducible k-points) on 4 vCPUs (AMD EPYC).", "Together these used 5.9 vCPU-minutes."]}}